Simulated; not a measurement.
{"material": "amorphous SiO₂/largely crystalline HfO₂ with an oxide layer of 75% Ti and 25% Te", "family": "dipole layers between amorphous silica and largely crystalline hafnia", "design": {"dopant": "Ti", "codopant": "Te", "share": 25}, "added_cations_1e14_per_cm2": {"Te": 1.81, "Ti": 5.44}, "method": "Learned potentials made this structure. NEP89 quenched the two films, and PET-MAD relaxed them, and then, with every mass set to 25 u, melted the middle of the stack at 5000 K, held it at 3200 K for 4.5 ps, cooled it to 1400 K in 9 ps and then to 100 K, and relaxed it. r²SCAN at 500 eV (PAW, Γ point, dipole correction) then relaxed it for up to 12 steps, towards 0.12 eV/Å. Atoms tagged 0 stayed where the potentials put them, and those tagged 2 moved as one body. The undoped stacks' and crystalline oxides' values were calculated beforehand in the DFT code, with the same PAW files. A threshold shift is the vacuum step of a blank, which is the same stack with a layer of HfO₂, less this stack's.", "check_against_measurements": "This method missed its check: for six elements, differences between mean shifts were 0.32 V off, where 0.25 was allowed and predicting no change gives 0.44. That supports a large change's direction, and not its size. The other quantities are unchecked. No measured shift was compared for Te. Measured with Ti alone, in other stacks: about +0.25 V for 1 nm of its oxide (Maeng et al., Applied Physics Letters 96, 082905, 2010).", "limits": "There is no silicon channel, gate metal or fixed charge, and the layer was put at the interface by hand. The potentials have no explicit long-range electrostatics. PET-MAD's energies favour large dipoles more than r²SCAN's do, so it probably exaggerates differences between layers. The slab's free faces can set its gap. The melt's height is fixed by an assumed volume for each oxide, which the added thickness mostly repeats.", "note": "This is one small glass. Its step scatters from glass to glass by 0.6 to 1.2 V, depending on the layer, so only the mean of many is a prediction. A state's shares are as the DFT code divides it among the atoms, and another division would give other shares.", "zero_of_the_shifts": "The blank only adds HfO₂ to HfO₂, which should shift nothing, yet its vacuum step lies 0.26 ± 0.05 V from that of the stack with no layer, for an unknown cause. So the zero of these shifts is unsure by about that much, and those from the blank were mostly more negative than the measured ones.", "threshold_shift_of_all_cells_V": {"mean": -0.373, "standard_error": 0.063, "cells": 126, "mean_from_the_stack_with_no_layer": -0.104}, "r2SCAN": {"vacuum_step_hafnia_less_silica_eV": -0.129, "slab_gap_eV": 2.006, "highest_filled_state_shares": {"Si": 0.0, "O": 0.96, "Hf": 0.04, "Te": 0.0, "Ti": 0.0}, "lowest_empty_state_shares": {"Si": 0.01, "O": 0.19, "Hf": 0.01, "Te": 0.0, "Ti": 0.79}, "threshold_shift_V": -2.273, "largest_force_left_eV_per_angstrom": 0.266, "dopants": {"Te": {"effective_coordination_number": 3.49, "oxygen_bond_angstrom": 1.923, "share_of_its_oxygens_on_Si": 0.62, "share_of_its_oxygens_on_Hf": 0.12}, "Ti": {"effective_coordination_number": 4.38, "oxygen_bond_angstrom": 1.873, "share_of_its_oxygens_on_Si": 0.27, "share_of_its_oxygens_on_Hf": 0.59}}, "Si_O_Si_bridges": 41, "oxygens_on_one_Si": 14, "O_O_bonds": 0}, "structure_from_the_learned_potentials": {"cell_angstrom": [10.5, 10.5, 29.0], "elements": "Si O O O O O Si Si Si O O Si O O O O Si O Si O O Si Si O O O Si O O Si O O Si Si O Si O Si O O Si Si Si O O O O O Si O O O O O O O O O Si O O O Si O Si O Si O O O Si O Hf Hf Hf O O O O O O O O O O O O Hf Hf Hf O O Hf Hf Hf O Hf Hf O Hf Hf O O O O O Hf O O O Hf Hf O Hf O O O Hf O Hf O O O O O O O O Hf O O O O O O Hf Hf Hf O Hf O O O O Te Ti O O Ti O O O Ti Ti O O Ti O Ti O O O O O Te O O O", "tags": "111000101110100101011000000101000111100011001001010100101011011010010101222211222112211111121122212121211122111121112212211112222212212122211122111111111111111111111111", "positions_angstrom": [[8.745, 6.264, 11.071], [8.604, 5.268, 12.332], [4.163, 0.415, 10.001], [1.648, 9.165, 5.56], [3.771, 7.743, 5.182], [7.476, 1.032, 5.823], [8.75, 3.674, 12.594], [8.667, 5.42, 8.236], [7.702, 4.991, 15.087], [0.609, 9.488, 15.544], [3.494, 4.495, 10.791], [5.131, 8.196, 5.969], [10.184, 10.159, 12.58], [7.151, 5.95, 8.117], [3.136, 3.356, 7.126], [7.964, 3.65, 14.101], [9.757, 3.975, 6.214], [7.448, 7.123, 10.72], [4.71, 3.02, 7.098], [2.096, 0.744, 11.692], [1.76, 4.616, 9.09], [0.182, 9.459, 6.176], [2.316, 7.725, 5.879], [6.136, 0.165, 7.846], [9.752, 8.157, 5.839], [8.655, 4.036, 7.403], [6.038, 0.501, 6.286], [1.5, 8.73, 11.46], [9.465, 2.635, 5.409], [2.489, 5.57, 10.195], [4.958, 1.707, 6.16], [1.26, 6.576, 5.46], [10.224, 6.617, 6.024], [0.849, 7.353, 12.059], [6.695, 4.375, 16.223], [4.58, 3.876, 11.751], [8.833, 8.427, 14.183], [5.891, 5.716, 7.128], [1.317, 1.88, 8.427], [0.708, 3.971, 6.931], [5.671, 0.053, 9.427], [3.732, 0.807, 11.543], [0.189, 0.71, 8.586], [9.818, 6.382, 7.596], [7.617, 9.449, 12.136], [0.458, 9.828, 7.752], [9.933, 0.17, 5.46], [6.637, 1.107, 10.244], [9.016, 1.282, 6.177], [10.288, 3.232, 12.824], [6.062, 6.858, 5.954], [0.077, 0.259, 10.117], [9.345, 1.273, 7.797], [4.539, 5.926, 8.019], [3.232, 6.992, 9.791], [2.402, 7.455, 7.489], [9.03, 5.279, 9.802], [9.585, 5.311, 5.286], [0.833, 10.217, 11.456], [0.834, 7.23, 13.663], [4.741, 8.423, 7.54], [1.02, 4.21, 15.104], [8.754, 9.795, 13.262], [5.104, 2.772, 8.642], [6.662, 8.374, 11.38], [5.697, 9.625, 5.463], [1.774, 3.389, 7.996], [9.861, 7.358, 11.411], [5.662, 4.224, 6.528], [4.016, 4.218, 17.519], [3.788, 7.325, 8.296], [5.988, 9.103, 10.086], [4.3, 4.543, 23.378], [7.8, 9.795, 23.396], [6.05, 1.878, 22.281], [7.8, 0.763, 22.004], [2.54, 7.238, 20.181], [6.79, 6.287, 14.532], [6.051, 8.501, 23.765], [4.301, 3.29, 21.793], [7.803, 8.544, 21.81], [6.188, 9.026, 15.093], [6.648, 2.201, 17.682], [6.048, 5.69, 23.81], [6.046, 0.444, 23.817], [0.774, 0.975, 17.219], [5.974, 1.486, 20.116], [9.904, 9.807, 17.537], [1.012, 8.475, 19.738], [4.782, 2.511, 16.534], [9.204, 5.287, 18.23], [4.3, 0.762, 21.996], [5.436, 5.752, 17.446], [7.784, 1.785, 15.595], [4.299, 9.797, 23.393], [0.799, 0.764, 21.996], [0.8, 4.544, 23.383], [7.967, 3.621, 18.446], [4.302, 8.542, 21.809], [4.308, 8.157, 19.621], [7.798, 4.542, 23.381], [3.402, 10.401, 15.346], [2.55, 0.447, 23.814], [2.905, 9.692, 19.599], [8.224, 9.201, 18.882], [9.038, 8.165, 16.607], [2.551, 7.133, 22.29], [9.546, 3.251, 23.756], [9.206, 2.332, 19.468], [9.715, 7.334, 20.096], [4.05, 0.842, 19.576], [7.948, 7.165, 19.131], [9.553, 8.503, 23.766], [7.075, 0.354, 18.829], [8.242, 0.418, 17.008], [0.998, 3.608, 17.889], [7.8, 6.018, 21.998], [9.549, 1.881, 22.285], [5.662, 7.626, 12.431], [9.551, 7.134, 22.291], [2.552, 5.691, 23.811], [0.135, 10.386, 19.372], [6.686, 5.09, 18.911], [6.178, 7.399, 20.097], [2.391, 1.875, 20.096], [2.551, 3.251, 23.748], [0.795, 3.291, 21.799], [9.551, 0.446, 23.818], [2.55, 1.88, 22.279], [7.799, 3.291, 21.796], [4.146, 5.8, 15.533], [9.55, 5.691, 23.811], [0.801, 6.016, 21.997], [0.713, 8.273, 17.788], [0.8, 8.541, 21.809], [0.68, 1.927, 19.053], [0.8, 9.798, 23.392], [6.05, 7.133, 22.289], [6.048, 3.249, 23.75], [0.146, 7.455, 15.526], [5.893, 1.616, 15.168], [6.915, 7.156, 17.194], [4.301, 6.016, 21.992], [2.55, 8.503, 23.763], [6.945, 2.905, 9.771], [2.792, 4.786, 16.186], [3.271, 3.17, 15.31], [3.794, 7.902, 14.121], [1.687, 0.395, 15.708], [9.029, 3.2, 16.654], [1.097, 1.478, 14.38], [1.532, 6.018, 11.421], [7.505, 7.895, 15.526], [4.56, 9.523, 14.265], [3.797, 1.359, 17.7], [5.411, 9.828, 18.804], [10.349, 4.614, 16.942], [8.188, 2.754, 11.424], [4.973, 6.525, 13.762], [1.204, 6.011, 16.535], [8.41, 0.594, 14.166], [4.183, 2.323, 11.988], [4.66, 4.867, 13.037], [9.099, 5.753, 15.47], [1.523, 3.156, 13.658], [4.18, 7.097, 18.003], [4.436, 10.324, 12.619], [6.012, 3.995, 11.006]]}, "structure_after_r2SCAN": {"cell_angstrom": [10.5, 10.5, 29.0], "elements": "Si O O O O O Si Si Si O O Si O O O O Si O Si O O Si Si O O O Si O O Si O O Si Si O Si O Si O O Si Si Si O O O O O Si O O O O O O O O O Si O O O Si O Si O Si O O O Si O Hf Hf Hf O O O O O O O O O O O O Hf Hf Hf O O Hf Hf Hf O Hf Hf O Hf Hf O O O O O Hf O O O Hf Hf O Hf O O O Hf O Hf O O O O O O O O Hf O O O O O O Hf Hf Hf O Hf O O O O Te Ti O O Ti O O O Ti Ti O O Ti O Ti O O O O O Te O O O", "tags": "111000101110100101011000000101000111100011001001010100101011011010010101222211222112211111121122212121211122111121112212211112222212212122211122111111111111111111111111", "positions_angstrom": [[8.787, 6.165, 11.065], [8.65, 5.142, 12.299], [4.154, 0.327, 9.939], [1.648, 9.165, 5.56], [3.771, 7.743, 5.182], [7.476, 1.032, 5.823], [8.736, 3.538, 12.523], [8.667, 5.42, 8.236], [7.45, 4.852, 14.912], [0.398, 9.509, 15.331], [3.764, 4.574, 10.489], [5.131, 8.196, 5.969], [10.148, 10.035, 12.524], [7.151, 5.95, 8.117], [3.136, 3.356, 7.126], [7.809, 3.512, 13.949], [9.757, 3.975, 6.214], [7.505, 7.043, 10.721], [4.71, 3.02, 7.098], [2.056, 0.661, 11.577], [1.75, 4.594, 9.118], [0.182, 9.459, 6.176], [2.316, 7.725, 5.879], [6.136, 0.165, 7.846], [9.752, 8.157, 5.839], [8.655, 4.036, 7.403], [6.038, 0.501, 6.286], [1.506, 8.655, 11.427], [9.465, 2.635, 5.409], [2.573, 5.56, 10.157], [4.958, 1.707, 6.16], [1.26, 6.576, 5.46], [10.224, 6.617, 6.024], [0.927, 7.257, 12.05], [6.262, 4.258, 15.871], [4.557, 3.835, 11.626], [8.826, 8.306, 14.135], [5.891, 5.716, 7.128], [1.317, 1.88, 8.427], [0.708, 3.971, 6.931], [5.676, -0.007, 9.414], [3.679, 0.762, 11.458], [0.189, 0.71, 8.586], [9.818, 6.382, 7.596], [7.575, 9.336, 12.119], [0.458, 9.828, 7.752], [9.933, 0.17, 5.46], [6.616, 1.047, 10.251], [9.016, 1.282, 6.177], [10.206, 3.014, 12.865], [6.062, 6.858, 5.954], [0.03, 0.205, 10.092], [9.345, 1.273, 7.797], [4.539, 5.926, 8.019], [3.216, 7.034, 9.777], [2.402, 7.455, 7.489], [9.039, 5.198, 9.779], [9.585, 5.311, 5.286], [0.801, 10.126, 11.413], [0.871, 7.135, 13.647], [4.741, 8.423, 7.54], [0.869, 4.032, 15.024], [8.725, 9.693, 13.226], [5.104, 2.772, 8.642], [6.647, 8.277, 11.319], [5.697, 9.625, 5.463], [1.774, 3.389, 7.996], [9.962, 7.194, 11.361], [5.662, 4.224, 6.528], [3.68, 4.218, 17.269], [3.788, 7.325, 8.296], [6.033, 9.027, 10.005], [4.222, 4.514, 23.002], [7.722, 9.767, 23.02], [5.972, 1.85, 21.905], [7.722, 0.735, 21.627], [2.52, 7.218, 19.825], [6.642, 6.171, 14.274], [5.973, 8.472, 23.389], [4.223, 3.261, 21.417], [7.725, 8.516, 21.434], [6.119, 8.825, 14.932], [6.564, 2.118, 17.412], [5.97, 5.662, 23.434], [5.968, 0.416, 23.441], [0.69, 0.984, 17.019], [5.946, 1.713, 19.775], [9.811, 9.786, 17.29], [1.003, 8.41, 19.389], [4.714, 2.582, 16.204], [8.811, 5.199, 18.258], [4.222, 0.734, 21.62], [5.17, 5.692, 17.273], [7.635, 1.735, 15.465], [4.221, 9.769, 23.016], [0.721, 0.735, 21.62], [0.722, 4.516, 23.007], [7.639, 3.513, 18.592], [4.224, 8.514, 21.433], [4.276, 8.228, 19.292], [7.72, 4.514, 23.005], [3.318, 10.207, 15.334], [2.472, 0.418, 23.438], [2.866, 9.724, 19.218], [8.186, 9.23, 18.681], [8.908, 7.996, 16.586], [2.473, 7.104, 21.914], [9.468, 3.222, 23.38], [8.945, 1.951, 19.33], [9.715, 7.319, 19.726], [4.033, 0.896, 19.234], [7.927, 7.256, 18.821], [9.475, 8.475, 23.39], [7.163, 0.447, 18.709], [8.176, 0.362, 16.816], [0.582, 3.542, 17.903], [7.722, 5.99, 21.622], [9.471, 1.853, 21.909], [5.551, 7.539, 12.248], [9.473, 7.106, 21.915], [2.474, 5.663, 23.435], [0.096, 10.268, 19.089], [6.123, 4.698, 18.7], [6.106, 7.292, 19.709], [2.333, 1.844, 19.761], [2.473, 3.223, 23.372], [0.717, 3.262, 21.423], [9.473, 0.418, 23.441], [2.472, 1.852, 21.903], [7.721, 3.263, 21.42], [3.911, 5.836, 15.303], [9.472, 5.663, 23.435], [0.723, 5.987, 21.621], [0.725, 8.256, 17.405], [0.722, 8.513, 21.433], [0.543, 1.813, 18.932], [0.722, 9.769, 23.016], [5.972, 7.105, 21.913], [5.97, 3.22, 23.374], [0.063, 7.442, 15.464], [5.76, 1.478, 14.958], [6.785, 6.926, 16.97], [4.223, 5.988, 21.616], [2.472, 8.475, 23.387], [6.973, 2.82, 9.761], [2.554, 4.794, 15.947], [3.171, 3.208, 14.992], [3.683, 7.938, 13.88], [1.622, 0.301, 15.573], [8.698, 3.223, 16.601], [1.281, 1.35, 14.152], [1.706, 5.934, 11.473], [7.424, 7.672, 15.367], [4.506, 9.486, 14.186], [3.756, 1.414, 17.386], [5.454, 9.898, 18.731], [9.997, 4.557, 16.933], [8.304, 2.655, 11.26], [4.81, 6.491, 13.608], [0.929, 5.862, 16.453], [8.358, 0.497, 14.094], [4.008, 2.326, 11.811], [4.482, 4.812, 12.91], [8.798, 5.648, 15.385], [1.509, 3.099, 13.547], [4.064, 7.199, 17.666], [4.414, 10.358, 12.569], [6.095, 3.783, 11.13]]}, "run_times": ["melt and quench of 2 cells with the learned potential PET-MAD, 64 runs (168 atoms): 2,744 to 5,994 s each on 4 vCPUs (AMD EPYC, Intel Xeon).", "r²SCAN relaxation, 128 runs (168 atoms): 97 to 1,153 s each on 16 vCPUs (AMD EPYC, Intel Xeon).", "HSE06 single point, 4 runs (168 atoms): 422 to 689 s each on 16 vCPUs (AMD EPYC, Intel Xeon)."]}